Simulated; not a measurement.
{"step": "MoO2Cl2* → MoO2Cl* + Cl*", "covered_by": "I*, 7 in the cell, or 5.6 a nm²", "face": "tetragonal MoSi₂(112)", "about": "Part of a network of reactions for the thermal atomic layer deposition of MoSi2 on itself. The slab was cut from the crystal at rev-vdW-DF2's lattice (a = 3.215, c = 7.867 Å), and is 8.3 Å thick, with its lowest 57% of atoms held and Si outermost. In rev-vdW-DF2 it had the lowest surface energy of 19 endings of 9 low-index faces that aren't polar, each in its smallest cell, at chemical potentials midway between those of the film's equilibria with its two neighbouring solids. In rev-vdW-DF2's tests of this slab with Cl, CO and an adatom, a finer k-mesh than the energies' moved an energy of adsorption by up to 0.02 eV (1.8%), a wider cell (where the site was the same) by 0.03 eV (2.3%), and more held layers by 0.09 eV (7.4%), where the percentages are of those energies' mean size. Its outer atoms shift off their symmetric places, in patterns that lie within 0.02 eV a cell of one another. The film is taken to be this form of the crystal, though it may grow in another, or be amorphous.", "method": "Plane-wave PAW DFT in our DFT code. rev-vdW-DF2 made the structures and vibrations, from starts that learned potentials proposed, and r²SCAN+rVV10, optB88-vdW and RPBE are single points on those structures. optB88-vdW is close kin to rev-vdW-DF2, so their agreement shows little. RPBE has no dispersion, so it binds large fragments too weakly, to the slab and to each other. A star marks what is adsorbed. Energies are electronic, with no zero-point energy unless they say so. PET-MAD ran with D3 dispersion. The slab is Mo24Si60, with its lowest 48 atoms held, in a cell of 1.24 nm² by 25 Å, with a dipole correction. Its k-mesh is 2×2 shifted for structures and 3×3 for energies, which are extrapolated from a Gaussian smearing of 0.2 eV. Each energy had a search for lower electronic states. rev-vdW-DF2's also tested for a magnet, and the other methods have spin only where it found one. In a bond or a structure the slab's atoms are marked (s) and the layer's (l), and z is from the slab's highest atom under the layer alone. Atoms count as bonded within 1.22 times the sum of their covalent radii plus 0.1 Å, and hollows of different stacking aren't told apart. Wavenumbers are with the slab held still, so by the reduced mass the stretch of a bond to one of its atoms is too low, by up to about half where that atom is much the lighter. The layer is held still too, so the stretch of a heavy atom's bond to one of its light atoms can be several times too low. The layer's copies are spectators, and whatever the equation names is added to them. Every structure has that same count, which stay whole on the slab but are arranged anew, and its energy is taken against the layer alone, as its own search arranged it, which needn't be the lowest way. What is added can squeeze the spectators into the rest of a small cell, which can cost more than on a wide face at this coverage. Only a metal atom that is added, bare or in a complex, may bond to spectators, and not if one of its ligands is their like. Any other bond to one counts as another species, and so as another step. Whether such a layer would form, or last at a process's temperature, isn't tested here. Each reactant and product is at its lowest found, in a cell of its own with the whole layer. But MoO2Cl2* was sought by landing the free molecule, so a lower form may lie behind a barrier. A path may pass through such a form, and the values still count from the given one.", "the_layer_alone_in_rev-vdW-DF2": {"copies_by_their_bonds": {"I to 1 Si": 6, "I to 1 Mo and 2 Si": 1}, "it_rebuilds_the_face": "It moves atoms of the slab by up to about 1.0 Å."}, "search": "The learned potential PET-MAD began 18 scans and 40 guesses with the bonds half made, tried tops in 64 further arrangements of the spectators, and refined the lowest. Another search began from a low pose of MoO2Cl2* that DFT had relaxed. DFT tried only the lowest few paths, and a lower one may exist. Moves between sites, of the spectators too, are taken to be faster than the step.", "known_errors": ["Against 15 barriers of small molecules on Ru, Rh, Ir and NiAl, derived from measurements (three are those of functionals that match molecular beams, one of them RPBE), the mean absolute error was 0.41 eV (46% of the mean size) in rev-vdW-DF2, 0.50 (55%) in r²SCAN+rVV10, 0.35 (39%) in optB88-vdW and 0.16 (18%) in RPBE. On average rev-vdW-DF2 put the 7 from the gas 0.56 eV (77%) too low, the 5 splittings on the surface 0.29 eV (31%) too low and the 3 recombinations 0.28 eV (22%) too high. In rev-vdW-DF2, 29 differences between them of over 0.2 eV (0.87 on average) were 58% off, and 86% had the right sign. So rev-vdW-DF2 missed our pass mark (0.2 eV and 25%, with differences under 50% off and 85% right in sign). RPBE met it. Trends between faces are barely tested. No measured case had a halogen, a precursor or a large ligand, or was on Mo or a silicide.", "In all 26 whole reactions that were checked against tabulated enthalpies (of metal halides, carbonyls and RuO₄), all four methods put the way from the gaseous precursor to the film too far uphill, by a mean 1.6 to 1.9 eV a molecule (47% to 57% of the mean size). Their spread doesn't show this error, and how it's shared among the steps is unknown.", "That check is of clean faces. Among spectators only two values were checked, water's binding among O on Ru and CO's barrier to burning among O on Rh (with 0.44 of a layer, against the measured 0.5), and the mean absolute error was 0.18 eV (20% of the mean size) in rev-vdW-DF2, 0.33 (37%) in r²SCAN+rVV10, 0.18 (21%) in optB88-vdW and 0.27 (30%) in RPBE. These are too few for a pass.", "A lower arrangement may exist. A fragment that is no step's reactant has seldom had such a start.", "Of 161 random states and tops on covered faces, a search twice as long from another seed found one lower by over 0.1 eV for 29 (18%), by 1.12 eV at most, and only a higher one for 25. It found one for 1 of the 2 that had none.", "In 14 random cases with no spin in the narrower cells, VASP's r²SCAN+rVV10 gave the saddles' heights over their two ends within 0.008 eV of this program's on average (1.0% of their mean size), and 0.04 eV at worst."], "outcome": "On the lowest proposed path DFT couldn't converge this step's saddle, so the barrier is only an estimate, which may be too high or too low. The top is no stationary point: DFT relaxed it with its reacting coordinates held where PET-MAD's path was highest, and with springs on any other bond within the adsorbate that was about to part. ", "top_above_the_reactants_eV": {"clean": {"rev-vdW-DF2": 0.19, "r²SCAN+rVV10": -0.02, "optB88-vdW": 0.22, "RPBE": 0.19}}, "top_above_the_free_molecule_eV": {"clean": {"rev-vdW-DF2": -2.78, "r²SCAN+rVV10": -3.27, "optB88-vdW": -2.8, "RPBE": -1.2}}, "entrance": "PET-MAD pressed the molecule through the layer onto the slab and lifted it off in several ways, and DFT relaxed only the highest point of the lowest one or two, with the height of its centre held and springs that keep its bonds from stretching far, which can raise it. A point whose layer then moved by over 0.8 Å is passed over, so the easiest way in may be lower. It lay 1.7 Å from the slab, and at -0.10 eV against the free molecule in rev-vdW-DF2. So no clear barrier over the gas was seen, but the potential may hide one further in. The layer moved by up to 0.6 Å in that relaxation, so a point further in may lie higher.", "in_rev-vdW-DF2": {"apart": {"MoO2Cl2*": "Mo to 2 Mo and 5 Si; Cl to 1 Si; O to 1 Mo and 1 Si; O to 2 Si; Mo to a spectator's I", "Cl*": "Cl to 1 Si"}, "at_the_top": {"bonds_to_the_slab_Å": {"Mo1–Si(s)": [2.6, 2.63, 2.65, 2.72, 3.05], "Mo1–Mo(s)": [3.15, 3.2], "Cl2–Si(s)": [2.12], "O4–Si(s)": [1.72], "O4–Mo(s)": [2.13], "O5–Si(s)": [1.69, 1.75]}, "own_bonds_Å": {"Mo1–Cl3": 2.36, "Mo1–O4": 2.11, "Mo1–O5": 2.3}, "bader_charge_e": -3.04, "bader_charges_e": {"Mo1": 1.04, "Cl2": -0.72, "Cl3": -0.5, "O4": -1.32, "O5": -1.53}, "work_function_eV": {"the_layer_alone": 5.22, "with_it": 5.21}, "wavenumbers_cm-1": "67 114 116 129 149 160 203 221 298 316 359 386 473 581 672", "to_the_nearest_spectators_Å": ["Mo1–I(l) 2.91", "Cl2–I(l) 3.41", "Cl2–I(l) 3.50"]}}, "notes": ["Past the top further bonds part, to give MoOCl* + Cl* + O*, so the path doesn't end at the equation's products.", "In RPBE the reactant lies above the free molecule at this structure, so barriers and rates from that state mean little there."], "doubts": ["Some of these results are doubtful; see the notes after them."], "notes_on_the_results": {"doubts": ["MoO2Cl2*, with the layer, moves an atom of the slab by about 1.16 Å, so it doesn't simply lie on the face as that was cut.", "In rev-vdW-DF2 1 of 5 starts of MoO2Cl2* on the clean face didn't stay as they were. The lowest of those became MoOCl2* + O*, 0.07 eV below the given state, which may be short-lived.", "Cl*, with the layer, moves an atom of the slab by about 0.87 Å, so it doesn't simply lie on the face as that was cut."]}, "run_times": ["a search for a fragment's layers with the learned potential PET-MAD (102 atoms): 2,400 s on 16 vCPUs (AMD EPYC).", "anneals by molecular dynamics, and relaxations with a learned potential, and not DFT (91 atoms): 99 s on one shared H100.", "relaxations with a learned potential, and not DFT (91 atoms): 2 s on one shared H100.", "rev-vdW-DF2 relaxation of a slab in our DFT code, 5 runs (91 atoms): 82 to 114 s each on 16 vCPUs (AMD EPYC, Intel Xeon).", "rev-vdW-DF2 single point on a slab in our DFT code, with a search for lower electronic states, 3 runs (91 to 96 atoms): 75 to 557 s each on 16 vCPUs (AMD EPYC, Intel Xeon).", "a search for a fragment's poses with the learned potential PET-MAD (89 atoms): 1,492 s on 16 vCPUs (AMD EPYC).", "a search for a step's saddles with the learned potential PET-MAD, 3 runs (89 to 96 atoms): 1,241 to 3,357 s each on 16 vCPUs (AMD EPYC, Intel Xeon).", "a search for a fragment's poses among spectators with the learned potential PET-MAD (96 atoms): 2,239 s on 16 vCPUs (Intel Xeon).", "rev-vdW-DF2 search for a saddle and its ends in our DFT code, with the learned potential PET-MAD choosing the steps, 2 runs (96 atoms): 799 to 1,281 s each on 16 vCPUs (AMD EPYC, Intel Xeon).", "r²SCAN+rVV10 single point on a slab in our DFT code, with a search for lower electronic states, 2 runs (91 to 96 atoms): 192 to 280 s each on 16 vCPUs (AMD EPYC, Intel Xeon).", "optB88-vdW single point on a slab in our DFT code, with a search for lower electronic states, 2 runs (91 to 96 atoms): 48 to 60 s each on 16 vCPUs (AMD EPYC).", "RPBE single point on a slab in our DFT code, with a search for lower electronic states, 2 runs (91 to 96 atoms): 61 to 83 s each on 16 vCPUs (AMD EPYC, Intel Xeon).", "rev-vdW-DF2 force constants of an adsorbate by finite differences in our DFT code (96 atoms): 399 s on 16 vCPUs (AMD EPYC)."]}